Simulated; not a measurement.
{"formula": "Y8NiCu2", "space_group": "C2/m", "property": "relaxed structure and formation energy", "method": {"name": "r²SCAN", "program": "dft", "known_error": "On magnetic metals in our tests, it missed measured formation enthalpies by 0.08 eV per atom and volumes by 2% on average. Its competing phases and elements may have used any of our builds. Put on one zero, their energies agreed within 0.13 meV per atom in nine of ten, but about one magnetic run in fifty ended in another state."}, "notes": ["A learned potential took the relaxation's first steps, and DFT finished it. No distortion of lower symmetry was looked for, except any that an order of spins or orbitals brings, so the crystal may be unstable against one.", "The hull is built from a list of measured and predicted phases of these elements, in the same method. Most of those were relaxed by a learned potential and then loosely by DFT, which in a few left the potential's cell as it was.", "In our tests the cohesive energies of 22 transition metals missed by 0.4 eV per atom on average, and a compound carries its elements' errors in proportion.", "The states at the Fermi level are averaged over about 0.1 eV.", "A label such as Y1 counts that element's sites, in the structure's order.", "The formation energy is relative to hcp Y (ferromagnetic in r²SCAN, unlike the real metal; the moments lower that metal by about 40 meV per Y atom), ferromagnetic fcc Ni and fcc Cu.", "Our list of phases has no other structure of this formula, so none was compared.", "r²SCAN can give a metal moments that are too large, or that the real one lacks, and can choose the wrong order."], "caution": "Some of these results are doubtful; see the notes after them.", "structure": {"cell": {"a": 17.383, "b": 5.107, "c": 6.674, "beta": 106.64}, "sites": [["Y", "4i", 0.0891, 0, 0.4406], ["Y", "4i", 0.1673, 0, 0.9771], ["Y", "4i", 0.3002, 0, 0.6712], ["Y", "4i", 0.4655, 0, 0.2064], ["Ni", "2a", 0, 0, 0], ["Cu", "4i", 0.3147, 0, 0.2732]], "relaxed_in": "r²SCAN", "before_relaxation": {"source": "a guess, made by putting other elements into a known structure and scaling its cell", "space_group": "C2/m", "cell": {"a": 17.202, "b": 5.13, "c": 6.792, "beta": 108.49}, "sites": [["Y", "4i", 0.0931, 0, 0.4439], ["Y", "4i", 0.1662, 0, 0.9717], ["Y", "4i", 0.3024, 0, 0.6893], ["Y", "4i", 0.4705, 0, 0.2115], ["Ni", "2a", 0, 0, 0], ["Cu", "4i", 0.3175, 0, 0.2898]]}}, "values": {"formation_energy_eV_per_atom": -0.112, "energy_above_hull_meV_per_atom": 51, "cohesive_energy_eV_per_atom": 4.24, "band_gap_eV": 0.0, "states_at_fermi_level_per_eV_per_atom": 0.76, "unenhanced_sommerfeld_coefficient_mJ_per_K2_per_mol_of_atoms": 1.79, "density_g_per_cm3": 5.25, "volume_Å3_per_atom": 25.8, "magnetic_order": "antiferromagnetic", "kind_of_order_is_decided_in_this_method": false, "net_moment_μB_per_formula_unit": 0.0, "dimensions_of_bonding": 3, "is_polar": false, "nearest_neighbours_Å": {"Y–Cu": 2.74, "Y–Ni": 2.91}, "neighbours": {"Y1": "1 Ni at 2.91 Å, 2 Cu at 3.34 Å and 10 Y at 3.41 to 3.78 Å", "Y2": "3 Cu (1 at 2.75 and 2 at 3.12 Å), 1 Ni at 2.95 Å and 9 Y at 3.40 to 3.79 Å", "Y3": "3 Cu (1 at 2.74 and 2 at 3.33 Å) and 8 Y at 3.40 to 3.55 Å", "Y4": "1 Cu at 2.78 Å, 2 Ni at 3.04 Å and 8 Y at 3.31 to 3.78 Å", "Ni": "8 Y (2 at 2.91, 2 at 2.95 and 4 at 3.04 Å) [cube]", "Cu": "9 Y (3 at 2.74 to 2.78 and 6 at 3.12 to 3.34 Å)"}, "lowest_mixture_of_other_formulas": [{"formula": "YCu", "space_group": "Pnma", "share_of_atoms": 0.364, "formation_energy_eV_per_atom": -0.242, "structure_is_from": "the Materials Project"}, {"formula": "Y3Ni", "space_group": "Pnma", "share_of_atoms": 0.364, "formation_energy_eV_per_atom": -0.206, "structure_is_from": "the Materials Project"}, {"formula": "Y", "share_of_atoms": 0.273}], "energy_above_that_mixture_meV_per_atom": 51}, "notes_on_the_results": {"notes": ["The magnetic order is undecided, since the lowest states are too close to rank with confidence."]}, "run_times": {"relaxation_and_ground_state": ["The learned potential PET-OMat, first guess at the structure, which DFT may not use (11 atoms): 11 s on 4 vCPUs (AMD EPYC).", "r²SCAN single point (11 atoms, 36 k-points, spin-polarised): 25 s on 4 vCPUs (AMD EPYC).", "r²SCAN single point, 14 runs: from 9 s (11 atoms, 200 k-points, light settings) to 3.3 min (44 atoms, 72 k-points, spin-polarised, light settings) on 16 vCPUs (AMD EPYC), summing to 12 min.", "r²SCAN relaxation (11 atoms, 144 k-points, spin-polarised, 5 steps): 34 s on 16 vCPUs (AMD EPYC).", "r²SCAN single point with band energies (22 atoms, 160 k-points, bands at 128 k-points, spin-polarised): 2.3 min on 16 vCPUs (AMD EPYC).", "Together these used 4.0 vCPU-hours."]}}